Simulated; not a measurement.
{"formula": "Zn2GaV3O8", "space_group": "R-3", "property": "Bader charges", "method": {"name": "r²SCAN+U (U = 1 eV on V), with Bader's analysis of the density", "program": "our DFT code", "known_error": "In our tests on over 100 crystals, our DFT code's and VASP's mean charges of an element differed by 0.01 e in the median, and by about 0.3 e at most, in perchlorates, where our DFT code's match a calculation with all the electrons."}, "notes": ["A Bader charge is not an oxidation state: in a salt it's usually smaller, and in an alloy it also counts how the atoms share the space.", "Our own script averages the atoms' charges, and gives any maximum of the density on a bond between two like atoms of a non-metal or metalloid to those atoms.", "The remaining notes are on the crystal's structure and ground state.", "In our tests on oxides, the gap in r²SCAN with a U missed measured ones by 0.5 eV on average, and was about as often too wide as too narrow.", "r²SCAN+U can choose the wrong magnetic order, or give one to a crystal that really has none.", "With a U, an order of the d orbitals can distort a crystal far more than it really does."], "structure": {"cell": {"a": 5.915, "c": 14.672}, "sites": [["Zn", "6c", 0, 0, 0.3744], ["Ga", "3a", 0, 0, 0], ["V", "9d", 0.5, 0, 0.5], ["O", "6c", 0, 0, 0.2387], ["O", "18f", 0.0298, 0.5068, 0.7513]], "relaxed_in": "r²SCAN+U (U = 1 eV on V)", "starting_structure": "a guess, made by putting other elements into another crystal's structure, and relaxing or resizing it with learned potentials"}, "values": {"mean_charges_e": {"Zn": 1.34, "Ga": 1.98, "V": 1.93, "O": -1.31}, "mean_basin_volumes_Å3": {"Zn": 10.7, "Ga": 6.9, "V": 7.8, "O": 12.0}}, "ground_state": {"method": "r²SCAN+U", "program": "our DFT code", "energy_above_hull_meV_per_atom": 8, "magnetic_order": "antiferromagnetic"}, "notes_on_the_results": {"notes": ["The remaining notes are on the crystal's structure and ground state.", "The crystal's structure is within 0.1 Å of space group R-3m.", "The crystal's relaxation began in space group R-3m with 14 atoms in the primitive cell, and didn't keep that symmetry."]}, "run_times": {"this_property": ["Our DFT code, r²SCAN+U single point with Bader charges (28 atoms, 196 k-points, spin-polarised): 50 s on 16 vCPUs (AMD EPYC)."]}}